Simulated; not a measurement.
{"formula": "Mg2BiN", "space_group": "R-3m", "property": "band gap", "method": {"name": "HSE06, without phonons or spin–orbit coupling, but for the values that name the coupling", "program": "dft", "known_error": "In our tests HSE06 closed several narrow gaps, of up to 0.3 eV, and an optical one of 0.75 eV. A zero can also be false where the real crystal has a lower symmetry."}, "notes": ["The calculation keeps the crystal's symmetry, so it could miss a gap that needs orbitals or charges to order, or atoms to pair."], "values": {"band_gap_eV": 0.0, "band_gap_with_spin_orbit_eV": 0.0}, "structure": {"cell": {"a": 3.307, "c": 22.271}, "sites": [["Mg", "6c", 0, 0, 0.2117], ["Bi", "3a", 0, 0, 0], ["N", "3b", 0, 0, 0.5]], "relaxed_in": "r²SCAN", "starting_structure": "a calculated one from the Alexandria database"}, "ground_state": {"method": "r²SCAN", "program": "dft", "energy_above_hull_meV_per_atom": 29, "band_gap_eV": 0.0, "band_gap_with_spin_orbit_eV": 0.0, "magnetic_order": "none"}, "notes_on_the_results": {"notes": ["When HSE06 is made self-consistent with spin–orbit coupling, there is still no gap."]}, "run_times": {"this_property": ["HSE06 single point with band energies (4 atoms, 256 k-points, bands at 6 k-points): 13 s on 16 vCPUs (AMD EPYC).", "r²SCAN+SOC single point with band energies (4 atoms, 400 k-points, with a search for the band edges over many further k-points): 8 s on 16 vCPUs (AMD EPYC).", "HSE06+SOC single point with band energies (4 atoms, 256 k-points, bands at 3 k-points): 83 s on 16 vCPUs (AMD EPYC).", "Together these used 28 vCPU-minutes."]}}